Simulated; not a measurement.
{"material": "amorphous Sc₀.₇Ta₀.₃O₁.₈ on GaN", "family": "amorphous insulators on GaN and silicon carbide", "design": {"channel": "GaN", "host": "Sc", "guest": "Ta", "share": 0.3, "nitrogen": 0}, "what": "one cell of amorphous Sc₀.₇Ta₀.₃O₁.₈", "formula": "Sc25Ta11O65", "method": "Quenched from the melt with the learned potential PET-MAD, which also gave the vibrations, and relaxed with its cell in r²SCAN (our DFT code). The gap with vibrations is from one snapshot, so its difference from the gap at rest is noisy. A gap is at Γ. It passes over one filled level for every 20 anions, and up to as many empty ones that are spread over fewer than ten atoms. The number of empty levels that are passed over is 0 in r²SCAN, 1 in HSE06, and in dielectric-dependent PBE0 1 at rest and 2 in the snapshot. So those four gaps may not all end on the same level. With no empty level passed over in each, and the same filled ones, the gaps would be 4.24, 5.34, 6.05 and 5.68 eV. Our DFT code is version 0.2.0, and VASP is version 6.6.1, in our patched build r10. PET-MAD gives forces in two ways, as the gradient of its energy and by a quicker direct prediction, which needn't agree with it. This cell was quenched with the gradient, and the glasses in the method's own check against measurements with the direct forces. The optical permittivity is from r²SCAN in VASP.", "check_against_measurements": {"summary": "Barriers for holes were compared with 18 photoemission values from three groups, mostly of simple oxides on GaN. A change of insulator within one group's values was 0.63 eV off, against 1.03 eV for predicting no change, but among the metal oxides alone it was hardly better than predicting no change. Barriers for electrons failed the same check (1.6 eV off, no better than no change), and oxynitrides, the interface's own dipole and the other properties are unchecked.", "properties": {"barrier for holes": {"bar": "missed, with an error in a change of 0.63 eV, where 0.5 was allowed and predicting no change gives 1.03", "least_change_taken_as_resolved": "0.65 eV"}}, "failed": {"barrier for electrons": "an error in a change of 1.63 eV, against a bar of 0.50 and 1.60 for predicting no change"}}, "known_limit": "Against 12 measured cases on GaN and SiC, ten of this method's conduction edges were within about 0.8 eV, as often high as low. MgO's was about 3 eV too low, and that of an oxide of Al and Ti 1.5 eV too high. So a change in the barrier for electrons between insulators was no better than predicting none.", "caveats": ["By our own rule, a cell is partly crystallised if its cations' strongest Bragg peak is over half a perfect crystal's. Glassy ones have 0.15 to 0.4 of it, and some lie between.", "The hybrid's gaps of these glasses can miss those of real films by about 2 eV either way. Silica's is 9.9 eV against a measured 8.9 (Afanas'ev and Stesmans, 2000), and MgO's barriers on GaN are 2.3 eV for holes and 0.1 for electrons, against a measured 1.2 and 2.8 (Supardan and colleagues, 2019)."], "quench_ps": 13.8, "partly_crystallised": false, "density_g_cm3": 5.15, "optical_permittivity_zz": 4.102, "gap_ev": {"r2scan": 4.236, "hse06": 5.474, "dielectric_dependent_pbe0": 6.184, "dielectric_dependent_pbe0_with_vibrations": 6.054}, "cations": {"Sc": {"anions_around": 5.92, "median_bond_angstrom": 2.114}, "Ta": {"anions_around": 5.545, "median_bond_angstrom": 1.95}}, "largest_force_left_ev_angstrom": 0.05, "structure_from_learned_potential": {"lattice_angstrom": [[11.039, 0.0, 0.0], [0.0, 11.039, 0.0], [0.0, 0.0, 11.039]], "sites_fractional": [["O", 0.9671, 0.0166, 0.133], ["Sc", 0.4065, 0.5245, 0.2776], ["Sc", 0.9086, 0.2512, 0.4118], ["O", 0.3514, 0.8455, 0.4086], ["Sc", 0.4824, 0.0934, 0.3259], ["O", 0.1512, 0.9091, 0.3354], ["O", 0.1705, 0.9403, 0.8215], ["Sc", 0.9297, 0.6203, 0.5942], ["O", 0.7784, 0.6574, 0.4864], ["O", 0.6415, 0.2028, 0.3277], ["Sc", 0.818, 0.3274, 0.6837], ["O", 0.0247, 0.4114, 0.1056], ["O", 0.5534, 0.445, 0.3327], ["O", 0.5525, 0.4341, 0.5855], ["Ta", 0.2507, 0.9626, 0.4879], ["Sc", 0.3944, 0.3378, 0.6309], ["O", 0.3821, 0.4475, 0.111], ["O", 0.1019, 0.9937, 0.5789], ["Sc", 0.03, 0.2204, 0.1472], ["O", 0.6703, 0.1334, 0.9727], ["O", 0.4938, 0.3518, 0.9208], ["Sc", 0.3772, 0.5049, 0.9141], ["O", 0.1448, 0.7116, 0.7792], ["O", 0.1989, 0.2267, 0.7337], ["O", 0.5343, 0.6109, 0.9206], ["O", 0.3847, 0.7323, 0.7666], ["O", 0.0575, 0.1651, 0.3246], ["O", 0.7164, 0.009, 0.1558], ["O", 0.7366, 0.9613, 0.6172], ["O", 0.9994, 0.186, 0.9674], ["Sc", 0.5553, 0.0475, 0.6237], ["Ta", 0.0898, 0.8532, 0.6909], ["Ta", 0.59, 0.2181, 0.8481], ["O", 0.6669, 0.72, 0.7427], ["O", 0.677, 0.1776, 0.7009], ["O", 0.6889, 0.8003, 0.3223], ["O", 0.9119, 0.926, 0.9129], ["Ta", 0.8445, 0.7101, 0.3341], ["O", 0.9532, 0.2443, 0.587], ["Sc", 0.2535, 0.804, 0.229], ["O", 0.6844, 0.8558, 0.9646], ["O", 0.5379, 0.6988, 0.4889], ["O", 0.4934, 0.1669, 0.1534], ["O", 0.3041, 0.0974, 0.389], ["Ta", 0.8539, 0.4465, 0.1296], ["Sc", 0.3161, 0.0837, 0.7957], ["O", 0.3555, 0.9981, 0.6222], ["Ta", 0.5142, 0.8026, 0.358], ["Sc", 0.6578, 0.4787, 0.9485], ["Sc", 0.1979, 0.4878, 0.1138], ["O", 0.2574, 0.3204, 0.5202], ["Sc", 0.648, 0.5988, 0.6008], ["Ta", 0.1149, 0.2775, 0.8758], ["O", 0.9283, 0.793, 0.6793], ["Sc", 0.69, 0.2024, 0.1527], ["O", 0.9064, 0.856, 0.3998], ["O", 0.445, 0.1103, 0.9323], ["Sc", 0.2106, 0.2584, 0.3523], ["Ta", 0.6061, 0.3313, 0.4434], ["O", 0.7107, 0.3504, 0.8377], ["O", 0.1941, 0.7914, 0.5709], ["O", 0.4919, 0.2139, 0.4984], ["O", 0.8318, 0.5498, 0.2578], ["Ta", 0.8196, 0.9089, 0.0641], ["Sc", 0.7509, 0.951, 0.4431], ["O", 0.2266, 0.3813, 0.951], ["O", 0.4328, 0.7001, 0.2434], ["Sc", 0.7683, 0.8759, 0.7666], ["O", 0.8507, 0.0832, 0.392], ["Sc", 0.0982, 0.3441, 0.6093], ["Sc", 0.9946, 0.9931, 0.315], ["O", 0.6908, 0.3811, 0.0993], ["Sc", 0.0819, 0.0015, 0.981], ["Sc", 0.2546, 0.78, 0.9219], ["Sc", 0.3617, 0.2479, 0.0496], ["O", 0.2437, 0.4342, 0.2955], ["O", 0.9955, 0.6406, 0.4105], ["O", 0.0047, 0.3648, 0.7801], ["O", 0.1844, 0.8706, 0.0666], ["Sc", 0.2643, 0.6285, 0.6496], ["O", 0.1741, 0.638, 0.2478], ["O", 0.101, 0.5368, 0.59], ["Ta", 0.1441, 0.5418, 0.402], ["O", 0.3336, 0.4804, 0.7338], ["O", 0.2178, 0.1341, 0.9467], ["O", 0.4755, 0.937, 0.2223], ["O", 0.7677, 0.3458, 0.4923], ["Sc", 0.5347, 0.9951, 0.0534], ["O", 0.8622, 0.2764, 0.2086], ["O", 0.0544, 0.3865, 0.4128], ["O", 0.4302, 0.8523, 0.9716], ["O", 0.4522, 0.1921, 0.728], ["O", 0.2578, 0.62, 0.9967], ["O", 0.5617, 0.9701, 0.4459], ["O", 0.2146, 0.2437, 0.1639], ["Ta", 0.5259, 0.7772, 0.8465], ["O", 0.8117, 0.5112, 0.6653], ["O", 0.8236, 0.5393, 0.9946], ["O", 0.2966, 0.584, 0.4674], ["O", 0.5637, 0.9335, 0.7726], ["O", 0.8683, 0.7808, 0.1623]]}, "structure_after_r2scan": {"lattice_angstrom": [[10.984, -0.15, -0.135], [-0.15, 10.958, 0.081], [-0.135, 0.081, 11.134]], "sites_fractional": [["O", 0.9651, 0.0197, 0.1318], ["Sc", 0.4247, 0.5181, 0.2558], ["Sc", 0.9103, 0.2513, 0.4088], ["O", 0.3488, 0.8434, 0.411], ["Sc", 0.4814, 0.0929, 0.326], ["O", 0.15, 0.9093, 0.3315], ["O", 0.1654, 0.9427, 0.8207], ["Sc", 0.9338, 0.6193, 0.597], ["O", 0.7787, 0.6546, 0.4894], ["O", 0.642, 0.2058, 0.3281], ["Sc", 0.824, 0.3262, 0.6855], ["O", 0.0221, 0.4144, 0.1035], ["O", 0.5651, 0.4477, 0.3336], ["O", 0.5585, 0.4316, 0.5854], ["Ta", 0.2494, 0.9611, 0.4855], ["Sc", 0.3987, 0.3377, 0.631], ["O", 0.3885, 0.4384, 0.1006], ["O", 0.1017, 0.9966, 0.5717], ["Sc", 0.0253, 0.2215, 0.1442], ["O", 0.6723, 0.1352, 0.9761], ["O", 0.4968, 0.3545, 0.9104], ["Sc", 0.3774, 0.5059, 0.9096], ["O", 0.1374, 0.7118, 0.7764], ["O", 0.2014, 0.2229, 0.7341], ["O", 0.5355, 0.6126, 0.931], ["O", 0.3804, 0.7238, 0.7764], ["O", 0.0576, 0.1663, 0.3204], ["O", 0.7111, 0.0089, 0.1586], ["O", 0.7355, 0.9629, 0.6184], ["O", 0.0007, 0.1836, 0.9644], ["Sc", 0.5559, 0.0474, 0.6234], ["Ta", 0.0867, 0.8574, 0.6879], ["Ta", 0.5933, 0.2187, 0.8485], ["O", 0.6636, 0.7167, 0.7508], ["O", 0.681, 0.1767, 0.7055], ["O", 0.685, 0.7969, 0.3268], ["O", 0.9033, 0.9266, 0.9163], ["Ta", 0.8427, 0.7091, 0.3388], ["O", 0.9557, 0.2427, 0.5824], ["Sc", 0.2531, 0.8065, 0.2282], ["O", 0.6745, 0.8533, 0.9723], ["O", 0.5368, 0.6994, 0.4973], ["O", 0.4914, 0.1667, 0.153], ["O", 0.3044, 0.0983, 0.3861], ["Ta", 0.8534, 0.4523, 0.1299], ["Sc", 0.3169, 0.0814, 0.7962], ["O", 0.3555, 0.9966, 0.6211], ["Ta", 0.5112, 0.8008, 0.3656], ["Sc", 0.6635, 0.4836, 0.9403], ["Sc", 0.1987, 0.4809, 0.1139], ["O", 0.2616, 0.3167, 0.5189], ["Sc", 0.6506, 0.599, 0.6065], ["Ta", 0.1166, 0.2735, 0.8717], ["O", 0.9236, 0.7962, 0.6781], ["Sc", 0.6884, 0.2045, 0.1543], ["O", 0.9069, 0.8556, 0.4063], ["O", 0.4465, 0.1112, 0.9315], ["Sc", 0.2136, 0.263, 0.3495], ["Ta", 0.6113, 0.3309, 0.4455], ["O", 0.7175, 0.3517, 0.8381], ["O", 0.1892, 0.7934, 0.5723], ["O", 0.4969, 0.2097, 0.4998], ["O", 0.8311, 0.55, 0.2596], ["Ta", 0.8133, 0.9121, 0.0675], ["Sc", 0.7525, 0.9481, 0.4465], ["O", 0.2249, 0.3827, 0.947], ["O", 0.4309, 0.6984, 0.2471], ["Sc", 0.7672, 0.8757, 0.767], ["O", 0.8501, 0.0818, 0.3875], ["Sc", 0.1043, 0.3412, 0.6064], ["Sc", 0.9927, 0.9922, 0.3136], ["O", 0.691, 0.3839, 0.0929], ["Sc", 0.079, 0.9988, 0.9814], ["Sc", 0.2486, 0.7758, 0.9219], ["Sc", 0.3614, 0.2471, 0.0468], ["O", 0.2601, 0.4428, 0.2966], ["O", 0.9969, 0.6423, 0.4124], ["O", 0.0061, 0.3597, 0.7747], ["O", 0.1811, 0.8679, 0.0642], ["Sc", 0.2573, 0.6281, 0.6527], ["O", 0.1664, 0.6388, 0.2437], ["O", 0.0971, 0.5307, 0.5901], ["Ta", 0.1467, 0.5469, 0.3978], ["O", 0.3321, 0.4764, 0.7306], ["O", 0.2199, 0.1326, 0.9474], ["O", 0.4642, 0.9363, 0.2235], ["O", 0.7738, 0.3459, 0.4941], ["Sc", 0.5288, 0.9936, 0.0584], ["O", 0.861, 0.2785, 0.207], ["O", 0.0625, 0.3858, 0.4048], ["O", 0.4245, 0.8546, 0.9698], ["O", 0.4554, 0.1888, 0.7264], ["O", 0.2598, 0.616, 0.9986], ["O", 0.563, 0.9686, 0.4448], ["O", 0.2117, 0.2566, 0.1599], ["Ta", 0.5251, 0.7777, 0.8542], ["O", 0.8132, 0.5114, 0.67], ["O", 0.8255, 0.5509, 0.9973], ["O", 0.2892, 0.5939, 0.4771], ["O", 0.5653, 0.9314, 0.7727], ["O", 0.8626, 0.7861, 0.1696]]}, "run_times": ["r²SCAN and HSE06 on the channel's crystal in our DFT code (4 atoms): 11 s on 16 vCPUs (Intel Xeon).", "melt and quench of the insulator on the channel with PET-MAD, 10 runs (289 atoms): 816 to 2,379 s each on 16 vCPUs (AMD EPYC, Intel Xeon).", "r²SCAN relaxation of the stack in our DFT code, 10 runs (379 atoms): 328 to 994 s each on 16 vCPUs (AMD EPYC, Intel Xeon).", "melt, quench and vibrations of the glass with PET-MAD, on its energy's gradient, 6 runs (101 atoms): 2,074 to 4,147 s each on 4 vCPUs (AMD EPYC, Intel Xeon).", "r²SCAN relaxation of the glass in our DFT code, 6 runs (101 atoms): 94 to 282 s each on 16 vCPUs (AMD EPYC, Intel Xeon).", "levels of the glass in our DFT code, once with HSE06 and twice with dielectric-dependent PBE0, 6 runs (101 atoms): 212 to 426 s each on 16 vCPUs (AMD EPYC, Intel Xeon)."]}